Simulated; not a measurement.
{"formula": "Cd4Be3Si3O12S", "space_group": "P-43n", "property": "electric field gradients and quadrupole couplings", "method": {"name": "r²SCAN", "program": "dft", "known_error": "In our tests on 74 crystals, 83 quadrupole couplings of various elements lay typically 10% from the measured ones, and within 25% four times in five, though small ones can be far off."}, "notes": ["The gradients are for atoms at rest. Vzz is the tensor's principal value of largest size. A coupling is the size of eQVzz/h, for the isotope's tabulated quadrupole moment Q (Stone, IAEA, INDC(NDS)-0833, 2021).", "The remaining notes are on the crystal's structure and ground state.", "The gap in r²SCAN is typically 20 to 30% too narrow, by our tests."], "values": {"sites": {"Cd": {"Vzz_1e21_V_per_m2": -4.5, "asymmetry": 0.0}, "Be": {"Vzz_1e21_V_per_m2": -0.015, "asymmetry": 0.0, "isotope": "9Be", "quadrupole_coupling_size_MHz": 0.019, "highest_NQR_line_MHz": 0.01}, "Si": {"Vzz_1e21_V_per_m2": 0.32, "asymmetry": 0.0}, "O": {"Vzz_1e21_V_per_m2": -5.2, "asymmetry": 0.74, "Vzz_axis": "at 84° to its shortest bond (to Be)", "isotope": "17O", "quadrupole_coupling_size_MHz": 3.22, "highest_NQR_line_MHz": 0.889}, "S": {"Vzz_1e21_V_per_m2": 0.0}}}, "structure": {"cell": {"a": 8.466}, "sites": [["Cd", "8e", 0.171, 0.171, 0.171], ["Be", "6c", 0.25, 0.5, 0], ["Si", "6d", 0.25, 0, 0.5], ["O", "24i", 0.0713, 0.356, 0.6441], ["S", "2a", 0, 0, 0]], "relaxed_in": "r²SCAN", "starting_structure": "a calculated one from the Materials Project"}, "ground_state": {"method": "r²SCAN", "program": "dft", "energy_above_hull_meV_per_atom": 0, "magnetic_order": "none"}, "notes_on_the_results": {"notes": ["By Löwdin's projections, O's p orbital along the axis of Vzz holds 1.82 electrons, and the two across it 1.69 each on average. These counts move charge from anions to cations, so they compare only between sites with like neighbours, and to about 0.03 electron. In our tests an imbalance of under 0.2 electron followed the gradient poorly."]}, "run_times": {"this_property": ["r²SCAN single point with electric field gradients (46 atoms, 5×5×5 k-mesh): 15 s on 16 vCPUs (AMD EPYC).", "r²SCAN single point (46 atoms, 5×5×5 k-mesh): 26 s on 16 vCPUs (AMD EPYC).", "Together these used 11 vCPU-minutes."]}}